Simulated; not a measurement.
{"title": "CF₄ breaking its C–F bond, on bare AlN(10-10)", "sort": "an etchant's dissociation", "process": "chemical etching, by neutral molecules or atoms in a vacuum, with no ions, light or solvent", "equation": "the surface + CF₄(g) → CF₂ (on 1 N) + 2 F (each on 1 Al), with the surface's Al86–N91 formed, and Al86–N92 parted", "notation": "A star marks an atom that is bound to the rest of the solid, a dot a dangling bond, and (g) one molecule or atom in the gas.", "surface": "bare AlN(10-10).", "molecules": ["CF₄, carbon tetrafluoride"], "series": [{"series": "A molecule breaks one of its bonds on a bare surface (the surface: bare AlN(10-10))", "what_changes": "the etchant", "here": "CF₄"}, {"series": "A molecule breaks one of its bonds on a bare surface (the etchant: CF₄)", "what_changes": "the surface and its site", "here": "bare AlN(10-10)"}], "method": {"slab": "The slab was cut from the bulk crystal, with 4 bilayers and a bare, relaxed back. The lowest 2 are held. For this record DFT relaxed all but the 48 held atoms of the slab's 96 (Al₄₈N₄₈), in a periodic cell of 10.56 by 9.95 Å at 118° (0.93 nm²) that is 25 Å high. The cell's sides and the held atoms' places were set beforehand, with our DFT code, another plane-wave PAW code.", "dft": "Plane-wave PAW DFT in VASP 6.6.1, with a cutoff of 500 eV, the Γ point alone, Gaussian smearing of 0.01 eV and a dipole correction. Each gas is one molecule in a box, at the same cutoff. The PAW datasets are VASP's Al, C_GW_new, F_GW_new and N_GW_new, whose projectors are applied in real space on slabs. Structures were converged on r²SCAN+rVV10's own forces, to 0.03 eV/Å unless a doubt says otherwise, by our optimiser, in which a learned potential only chooses the next point. Each energy is then a single point from a fresh start, with its total moment held at a whole number. Where a closed shell on a slab had orbitals that polarise easily, or a narrow gap, a start with opposed moments was tried too, and a triplet if that won, if the gap was narrow or, in r²SCAN+rVV10, if one atom had filled and empty levels close together. A molecule with a small gap was tried at other total moments. Other methods began from r²SCAN+rVV10's moments, and on a slab kept an open shell's total. The lowest state is given, and that search can miss a lower one. The values in HSE06-D3(BJ), rev-vdW-DF2 and RPBE are such single points on r²SCAN+rVV10's structures, and not those methods' own minima or saddles. RPBE has no dispersion term, so can put a state that dispersion binds, as it does a large adsorbed molecule, far too high. Short launches in RPBE start each run, seed its spins, and print the charges of r²SCAN+rVV10's orbitals, which they then hold still. Their energies and forces, of which VASP can warn, aren't used. HSE06's exact exchange is on VASP's coarser grid (PRECFOCK = Fast), which by an estimate puts about 1% of such cases off by 0.02 to 0.05 eV, or over 10% of a small value.", "search": "Paths were searched with the potential PET-MAD (PET-MAD-S 1.6, learned from r²SCAN without spin), with D3(BJ) added. From 3 choices of reacting atoms it relaxed 94 poses with the bonds half made, tried to climb from 1 of them to saddles, and drove the bonds from 10 other starts, and found 11 paths, repeats included. 5 of the lowest paths were then tried in DFT. The record gives one that runs downhill from the gas if there is one, and otherwise the lowest, preferring those without side reactions. Each saddle has a negative curvature in DFT, and was followed down on both sides. A lower path, or another reaction altogether, may exist. Any barrier between the gas and the path's start wasn't searched for in DFT. Beside those counts, a second search from 20 new starts, with another learned potential, offered DFT two further paths. The path that is given came from it. The lowest product was sought from poses of the whole gas, and then by 365 relaxations in another learned potential, with the fragments set down at random sites or as in like cases' products. DFT relaxed none of the forms that those searches gave.", "zero_point_terms": "They are harmonic, from the vibrations of 13 atoms at and around the reacting bonds, with all the others held. DFT's are from central differences of 0.03 Å, which soften the turning of an X–H, so that a free H₂'s or HF's reads up to about 200i cm⁻¹. "}, "known_errors": ["This sort of step hasn't been checked against measurements. Where 17 saddles from the same search were set against experiments, mostly for small molecules on silicon and metals, r²SCAN+rVV10's energy from the gas was off by 0.38 eV on average (70% of their mean size), and too low in 16. These checks, and any counts of repeated searches, are from calculations in our DFT code, another code. The quickest 26 of 28 steps that were searched afresh in both codes had the same sort of outcome, though in one a search found only a part of the path. Their r²SCAN+rVV10 barriers and other energies differed by a mean 0.018 eV (under 2%), and by at most 0.05 eV but for two reaction energies (0.13 and 0.28 eV), whose searches probably found different products. The other 2 weren't compared.", "In a random 44 steps with a whole barrier, a harder search from another seed moved that by a mean 0.04 eV (3%), and lowered no highest saddle by over 0.05 eV, but in two it found only a barrier 0.3 or 0.5 eV (5 or 48%) higher. Of eight with a partial or stray path, it lowered one by 1.05 eV (75% of those barriers' mean). Of 11 with no barrier, it gave a saddle in one. ", "Energies are electronic ones, extrapolated to no smearing, with no zero-point, thermal or entropy terms and no spin–orbit coupling. They hold for this slab and coverage, and the slab's size wasn't varied for this case.", "The usual search tries only some starts, at nearby pairs of sites, so for a dissociation it can miss a much easier route, such as an attack from another side or by a farther atom."], "doubts": ["Some of these results are doubtful; see the notes after them."], "reacting_bonds": {"mechanism_searched": "One C–F bond parts. The halves were drawn towards open atoms of the surface, but are free to end anywhere, or to part further.", "site_and_mechanism": "with F drawn to Al and C to N", "bonds_to_break": ["F98–C97"], "pairs_that_the_search_drew_together": ["Al85–F98", "N92–C97"]}, "outcome": "One saddle was found on the path. A separate search gave no usable product with just one of the gas's bonds parted.", "values": [{"quantity": "barrier", "definition": "The energy of the saddle less that of the path's start.", "eV": {"r²SCAN+rVV10": 1.05, "HSE06-D3(BJ)": 1.47, "rev-vdW-DF2": 0.94, "RPBE": 0.89}, "agreement": "The slab's 3 methods with dispersion span 0.53 eV, or 50% of r²SCAN+rVV10's value.", "zero_point_term_to_add_eV": {"r²SCAN+rVV10": -0.08}}, {"quantity": "saddle's energy from the gas", "definition": "The energy of the saddle less that of the reactants apart. It's negative where the saddle lies below the gas's level.", "eV": {"r²SCAN+rVV10": 0.67, "HSE06-D3(BJ)": 1.19, "rev-vdW-DF2": 0.68, "RPBE": 1.06}, "agreement": "The slab's 3 methods with dispersion agree on the sign, and span 0.52 eV, or 78% of r²SCAN+rVV10's value. RPBE, without dispersion, has the same sign as r²SCAN+rVV10.", "zero_point_term_to_add_eV": {"r²SCAN+rVV10": -0.07}}, {"quantity": "reverse barrier", "definition": "The energy of the saddle less that of the path's end.", "eV": {"r²SCAN+rVV10": 6.21, "HSE06-D3(BJ)": 6.43, "rev-vdW-DF2": 5.86, "RPBE": 5.57}, "agreement": "The slab's 3 methods with dispersion span 0.57 eV, or 9% of r²SCAN+rVV10's value.", "zero_point_term_to_add_eV": {"r²SCAN+rVV10": -0.07}}, {"quantity": "largest rise", "definition": "Each method's own largest rise from one state to a later one, between the reactants and the products, among the states that it calculated. In r²SCAN+rVV10 it's from the path's start to the saddle.", "eV": {"r²SCAN+rVV10": 1.05, "HSE06-D3(BJ)": 1.47, "rev-vdW-DF2": 0.94, "RPBE": 1.06}, "agreement": "The slab's 3 methods with dispersion span 0.53 eV, or 50% of r²SCAN+rVV10's value.", "zero_point_term_to_add_eV": {"r²SCAN+rVV10": -0.08}}, {"quantity": "adsorption energy", "definition": "The energy of the path's start less that of the reactants apart. It's negative where the gas binds, before it reacts. Only places near the reacting sites were searched.", "eV": {"r²SCAN+rVV10": -0.38, "HSE06-D3(BJ)": -0.28, "rev-vdW-DF2": -0.26, "RPBE": 0.17}, "agreement": "The slab's 3 methods with dispersion agree on the sign, and span 0.12 eV, or 32% of r²SCAN+rVV10's value. RPBE, without dispersion, has the opposite sign to r²SCAN+rVV10.", "zero_point_term_to_add_eV": {"r²SCAN+rVV10": 0.01}}, {"quantity": "reaction energy", "definition": "The energy of the path's end less that of the reactants apart. It's negative where the step releases energy. The product is the minimum in which this path ends, and may not be the lowest.", "eV": {"r²SCAN+rVV10": -5.54, "HSE06-D3(BJ)": -5.23, "rev-vdW-DF2": -5.19, "RPBE": -4.51}, "agreement": "The slab's 3 methods with dispersion agree on the sign, and span 0.35 eV, or 6% of r²SCAN+rVV10's value. RPBE, without dispersion, has the same sign as r²SCAN+rVV10.", "zero_point_term_to_add_eV": {"r²SCAN+rVV10": 0.01}}], "rate_constants": {"about": "log₁₀ of rates in s⁻¹ over one saddle at one site, by harmonic transition-state theory. Each takes its method's energies, and r²SCAN+rVV10's quantum vibrations of the atoms that the zero-point terms cover, with those under 50 cm⁻¹ raised to that. The spread is that of the methods with dispersion. It isn't the whole error, since tunnelling, other paths, anharmonic motion and the other atoms' entropy are left out. None is given where a barrier is too low for the theory, or from a molecule that the method binds by under 3kT. They haven't been checked against measurements, and aren't rates of growth or etching.", "tables": [{"of": "From the gas over the saddle. It's for a free site and an ideal gas at 1 Torr, and holds while adsorbed molecules mostly desorb again. None is given where they would mostly fill the site.", "rates": [{"celsius": 25, "log10_per_second": {"r²SCAN+rVV10": -8.1, "HSE06-D3(BJ)": -17.0, "rev-vdW-DF2": -8.3, "RPBE": -14.7}, "spread_in_decades": 8.9}, {"celsius": 250, "log10_per_second": {"r²SCAN+rVV10": -3.1, "HSE06-D3(BJ)": -8.2, "rev-vdW-DF2": -3.2, "RPBE": -6.8}, "spread_in_decades": 5.1}, {"celsius": 600, "log10_per_second": {"r²SCAN+rVV10": -0.2, "HSE06-D3(BJ)": -3.2, "rev-vdW-DF2": -0.2, "RPBE": -2.4}, "spread_in_decades": 3.0}]}, {"of": "From the path's start over the saddle. The molecule can desorb instead, so this doesn't rank gases by how readily they react.", "rates": [{"celsius": 25, "log10_per_second": {"r²SCAN+rVV10": -3.6, "HSE06-D3(BJ)": -10.8, "rev-vdW-DF2": -1.8, "RPBE": null}, "spread_in_decades": 9.0}, {"celsius": 250, "log10_per_second": {"r²SCAN+rVV10": 3.7, "HSE06-D3(BJ)": -0.4, "rev-vdW-DF2": 4.8, "RPBE": null}, "spread_in_decades": 5.2}, {"celsius": 600, "log10_per_second": {"r²SCAN+rVV10": 7.7, "HSE06-D3(BJ)": 5.2, "rev-vdW-DF2": 8.3, "RPBE": null}, "spread_in_decades": 3.1}]}, {"of": "Backwards from the path's end over the saddle.", "rates": [{"celsius": 25, "log10_per_second": {"r²SCAN+rVV10": -89.9, "HSE06-D3(BJ)": -93.6, "rev-vdW-DF2": -84.1, "RPBE": -79.1}, "spread_in_decades": 9.5}, {"celsius": 250, "log10_per_second": {"r²SCAN+rVV10": -45.0, "HSE06-D3(BJ)": -47.1, "rev-vdW-DF2": -41.7, "RPBE": -38.9}, "spread_in_decades": 5.4}, {"celsius": 600, "log10_per_second": {"r²SCAN+rVV10": -21.2, "HSE06-D3(BJ)": -22.4, "rev-vdW-DF2": -19.2, "RPBE": -17.5}, "spread_in_decades": 3.2}]}]}, "notes": ["A separate search over sites and conformers found no product of this equation alone that lies more than 0.05 eV below this path's."], "states": {"about": "All of these are r²SCAN+rVV10's, unless a key names another method. An atom's number is its place in the cell, and a bonded neighbour is any atom within about 1.3 times the sum of the covalent radii, which at a saddle can be a mere contact. Energies count from the surface before the step, with any arriving gas far away. An imaginary wavenumber is from DFT's curvature along a direction that the optimiser's model gave, so its size is roughly a lower limit. Stiff vibrations are the harmonic ones above 1300 cm⁻¹, of the atoms around the reacting bonds alone. An atom's moment is that within its Voronoi cell. A slab's gap and edges are those of the whole thin slab at its k-points, surface states and underside included, so they aren't the material's own. Where a molecule has no bound empty level, its LUMO is a state of its box. The dipole is the whole cell's, and is positive where its positive end is on top. Bader's charges are from VASP's smooth valence density, in basins that critic2 found, and in tests lay up to 0.23 e from those of our DFT code (about 6% of Si's, and 10% of H's). ", "in_order": [{"state": "the surface before the step", "is": "a minimum", "bonded_neighbours_Å": {"Al85": "N91 1.76, N81 1.83, N79 1.83", "N92": "Al86 1.76, Al75 1.83, Al73 1.83"}, "bader_charges_e": {"Al85": 2.34, "N92": -2.33}, "gap_eV": {"r²SCAN+rVV10": 3.12, "HSE06-D3(BJ)": 3.89}, "band_edges_from_the_vacuum_eV": {"r²SCAN+rVV10": {"highest_filled": -5.85, "lowest_empty": -2.73}, "HSE06-D3(BJ)": {"highest_filled": -6.34, "lowest_empty": -2.45}}, "dipole_e_Å": -0.01}, {"state": "the arriving gas", "is": "a molecule of CF₄", "lengths_Å": {"F98–C97": 1.32}, "bonded_neighbours_Å": {"C97": "F100 1.32, F101 1.32, F98 1.32, F99 1.32", "F98": "C97 1.32"}, "bader_charges_e": {"C97": 2.64, "F98": -0.66}, "homo_lumo_gap_eV": {"r²SCAN+rVV10": 10.78, "HSE06-D3(BJ)": 11.86}}, {"state": "the path's start", "is": "a minimum", "energy_eV": -0.38, "lengths_Å": {"F98–C97": 1.38, "Al85–F98": 2.2, "N92–C97": 3.44}, "stiff_vibrations_per_cm": [1301], "bonded_neighbours_Å": {"Al85": "N91 1.77, N79 1.84, N81 1.85, F98 2.20", "N92": "Al86 1.76, Al75 1.83, Al73 1.83", "C97": "F99 1.30, F100 1.31, F101 1.32, F98 1.38", "F98": "C97 1.38, Al85 2.20"}, "bader_charges_e": {"Al85": 2.39, "N92": -2.32, "C97": 2.63, "F98": -0.71, "sum over the atoms from the gas": -0.05}, "gap_eV": {"r²SCAN+rVV10": 3.09, "HSE06-D3(BJ)": 3.86}, "dipole_e_Å": 0.24}, {"state": "the saddle", "is": "a saddle", "energy_eV": 0.67, "lengths_Å": {"F98–C97": 2.11, "Al85–F98": 1.72, "N92–C97": 3.27}, "stiff_vibrations_per_cm": [1319, 1339], "bonded_neighbours_Å": {"Al85": "F98 1.72, N91 1.83, N81 1.88, N79 1.88", "N92": "Al86 1.75, Al75 1.83, Al73 1.83", "C97": "F99 1.30, F100 1.30, F101 1.30", "F98": "Al85 1.72"}, "bader_charges_e": {"Al85": 2.44, "N92": -2.31, "C97": 2.22, "F98": -0.8, "sum over the atoms from the gas": -0.54}, "moments_muB": {"cell": 0.0, "N91": -0.5, "C97": 0.44}, "gap_eV": {"r²SCAN+rVV10": 0.38, "HSE06-D3(BJ)": 0.64}, "dipole_e_Å": 0.11}, {"state": "the path's end", "is": "a minimum", "energy_eV": -5.54, "lengths_Å": {"F98–C97": 2.56, "Al85–F98": 1.68, "N92–C97": 1.26}, "stiff_vibrations_per_cm": [1312, 1735], "bonded_neighbours_Å": {"Al85": "F98 1.68, N91 1.87, N79 1.93, N81 1.93", "N92": "C97 1.26, Al75 1.92, Al73 1.92", "C97": "N92 1.26, F101 1.30, F99 1.30", "F98": "Al85 1.68"}, "bader_charges_e": {"Al85": 2.44, "N92": -1.84, "C97": 2.3, "F98": -0.87, "sum over the atoms from the gas": -0.75}, "gap_eV": {"r²SCAN+rVV10": 3.21, "HSE06-D3(BJ)": 3.99}, "dipole_e_Å": -0.47, "other_bonds_since_the_reactants": "Al86–N91 and Al86–F100 formed, and Al86–N92 and C97–F100 parted"}]}, "structures": {"about": "Positions in Å of the reacting groups and the atoms that hold them, with the vacuum along +z. The minima and saddles are r²SCAN+rVV10's. The slab is periodic in its plane, so two bonded atoms may be printed a cell apart.", "the path's start": "Al73 -2.33 4.38 14.09; Al75 0.40 5.84 14.09; N79 -3.23 6.05 14.01; N81 -0.50 7.51 14.02; Al85 -2.21 7.43 14.71; Al86 0.14 3.04 14.64; N91 -3.04 8.98 14.86; N92 -0.68 4.58 14.86; C97 -1.12 6.44 17.72; F98 -2.09 6.67 16.77; F99 -1.11 5.17 18.01; F100 0.03 6.84 17.25; F101 -1.46 7.15 18.78", "the saddle": "Al73 -2.34 4.38 14.08; Al75 0.40 5.85 14.09; N79 -3.22 6.05 14.01; N81 -0.50 7.51 14.01; Al85 -2.16 7.34 14.87; Al86 0.13 3.06 14.61; N91 -3.02 8.94 14.70; N92 -0.69 4.59 14.84; C97 -1.40 5.54 17.89; F98 -2.02 7.06 16.57; F99 -2.09 4.47 17.63; F100 -0.11 5.38 17.81; F101 -1.77 6.13 18.99", "the path's end": "Al73 -2.42 4.41 14.05; Al75 0.42 5.93 14.05; N79 -3.23 6.13 14.02; N81 -0.56 7.55 14.02; Al85 -2.26 7.53 14.93; Al86 0.65 2.08 15.02; N91 -3.14 9.17 14.75; N92 -0.80 4.80 15.01; C97 -0.79 4.78 16.27; F98 -2.00 7.03 16.51; F99 -1.72 4.27 17.02; F100 0.39 2.59 16.58; F101 0.15 5.27 17.02"}, "notes_on_the_results": {"doubts": ["By the path's end, C97–F100 parted too. The search didn't ask for that, and the energies include it.", "Another proposed path, which might be lower, came to nothing in DFT. A self-consistent calculation didn't converge.", "The path's own product is bonded to its own periodic image, in a chain along the surface. "]}, "run_times": ["search for the step's paths with the learned potential PET-MAD and D3(BJ) (101 atoms): 1,170 s on 16 vCPUs (AMD EPYC).", "starts for a second search with the learned potential PET-MAD and D3(BJ) (101 atoms): 269 s on 8 vCPUs (AMD EPYC).", "searches for saddles and their ends with a learned potential, and not DFT (101 atoms): 79 s on one shared H100.", "single points on a second search's paths with the learned potential PET-MAD and D3(BJ) (101 atoms): 48 s on 4 vCPUs (Intel Xeon).", "r²SCAN+rVV10 relaxation in VASP, with the learned potential PET-MAD choosing the steps (96 atoms): 227 s on 16 vCPUs (AMD EPYC).", "r²SCAN+rVV10 single point in VASP, after a rough start in RPBE, 9 runs (96 to 101 atoms): 160 to 1,203 s each on 32 vCPUs (AMD EPYC, Intel Xeon).", "r²SCAN+rVV10 relaxation of a molecule in VASP, with the learned potential PET-MAD choosing the steps (5 atoms): 335 s on 8 vCPUs (AMD EPYC).", "r²SCAN+rVV10 single point of a molecule in VASP, after a rough start in RPBE (5 atoms): 136 s on 8 vCPUs (AMD EPYC).", "r²SCAN+rVV10 search for saddles and their ends in VASP, with the learned potential PET-MAD choosing the steps, 2 runs (101 atoms): 7,249 to 19,884 s each on 32 vCPUs (AMD EPYC).", "r²SCAN+rVV10 relaxation in VASP, with the learned potential PET-MAD choosing the steps, 2 runs (101 atoms): 297 to 307 s each on 32 vCPUs (AMD EPYC).", "search for the lowest product with the learned potential PET-MAD and D3(BJ) (101 atoms): 515 s on 16 vCPUs (AMD EPYC).", "first guesses at the step's saddles with the learned potential PET-MAD and D3(BJ) (101 atoms): 324 s on 16 vCPUs (AMD EPYC).", "relaxations with a learned potential, and not DFT (101 atoms): 61 s on one shared H100.", "rev-vdW-DF2 single point of a molecule in VASP, after a rough start in RPBE (5 atoms): 41 s on 8 vCPUs (AMD EPYC).", "RPBE single point of a molecule in VASP, after a rough start in RPBE (5 atoms): 19 s on 8 vCPUs (AMD EPYC).", "HSE06-D3(BJ) single point of a molecule in VASP, after a rough start in RPBE (5 atoms): 29 s on 8 vCPUs (AMD EPYC).", "rev-vdW-DF2 single point in VASP, after a rough start in RPBE, 4 runs (96 to 101 atoms): 108 to 377 s each on 16 vCPUs (AMD EPYC, Intel Xeon).", "RPBE single point in VASP, after a rough start in RPBE, 4 runs (96 to 101 atoms): 106 to 219 s each on 16 vCPUs (AMD EPYC, Intel Xeon).", "HSE06-D3(BJ) single point in VASP, after a rough start in RPBE, 4 runs (96 to 101 atoms): 164 to 4,049 s each on 32 vCPUs (AMD EPYC, Intel Xeon).", "r²SCAN+rVV10 force constants by finite differences in VASP, 4 runs (96 to 101 atoms): 1,421 to 5,449 s each on 32 vCPUs (AMD EPYC).", "r²SCAN+rVV10 force constants by finite differences in VASP (5 atoms): 697 s on 8 vCPUs (AMD EPYC)."]}